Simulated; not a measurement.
{"step": "AlH3Cl* → AlH2Cl* + H*", "face": "RuAl(110)", "about": "Part of a network of reactions for the thermal atomic layer deposition of RuAl on itself. The slab was cut from the crystal at rev-vdW-DF2's lattice (a = 2.993 Å), and is 6.3 Å thick, with its lowest 50% of atoms held and Al and Ru outermost. In rev-vdW-DF2 its surface energy is 42% above that of the lowest face that was tried, (100), at chemical potentials midway between those of the film's equilibria with its two neighbouring solids. In rev-vdW-DF2's tests of this slab with Cl, CO and an adatom, a finer k-mesh than the energies' moved an energy of adsorption by up to 0.007 eV (0.4%), a wider cell (where the site was the same) by 0.01 eV (0.6%), and more held layers by 0.05 eV (2.7%), where the percentages are of those energies' mean size. The clean slab has no moment in rev-vdW-DF2, but r²SCAN+rVV10 has a magnetic state that is 1 meV an atom lower, which isn't used.", "method": "Plane-wave PAW DFT in our DFT code. rev-vdW-DF2 made the structures and vibrations, from starts that learned potentials proposed, and r²SCAN+rVV10, optB88-vdW and RPBE are single points on those structures. optB88-vdW is close kin to rev-vdW-DF2, so their agreement shows little, and RPBE has no dispersion, so it binds large fragments too weakly. A star marks what is adsorbed. Each fragment is alone in its cell on a clean face, where a film that grows is crowded and rough. Energies are electronic, with no zero-point energy unless they say so. The slab is Al32Ru32, with its lowest 32 atoms held, in a cell of 1.01 nm² by 22.5 Å, with a dipole correction. Its k-mesh is 2×2 shifted for structures and 3×3 for energies, which are extrapolated from a Gaussian smearing of 0.2 eV. Each energy had a search for lower electronic states. rev-vdW-DF2's also tested for a magnet, and the other methods have spin only where it found one. Wavenumbers are with the slab held still, so by the reduced mass the stretch of a bond to one of its atoms is too low, by up to about half where that atom is much the lighter. Reactants and products are each at their lowest found, and apart, from runs that aren't among those timed here. Atoms count as bonded within 1.22 times the sum of their covalent radii plus 0.1 Å, and hollows of different stacking aren't told apart.", "search": "The learned potential PET-MAD began 18 scans and 40 guesses with the bonds half made, and refined the lowest, which it also tried at 24 other places. Another learned potential climbed from 32 copies of the lowest tops. DFT tried 4 of the lowest paths, and a lower one may exist. Moves between sites and conformers are taken to be faster than the step. One calculator jumped between all these structures, which is the likely cause of any warning on its trajectory's energy.", "known_errors": ["Against 15 barriers of small molecules on Ru, Rh, Ir and NiAl, derived from measurements (three are those of functionals that match molecular beams, one of them RPBE), the mean absolute error was 0.41 eV (46% of the mean size) in rev-vdW-DF2, 0.50 (55%) in r²SCAN+rVV10, 0.35 (39%) in optB88-vdW and 0.16 (18%) in RPBE. On average rev-vdW-DF2 put the 7 from the gas 0.56 eV (77%) too low, the 5 splittings on the surface 0.29 eV (31%) too low and the 3 recombinations 0.28 eV (22%) too high. In rev-vdW-DF2, 29 differences between them of over 0.2 eV (0.87 on average) were 58% off, and 86% had the right sign. So rev-vdW-DF2 missed our pass mark (0.2 eV and 25%, with differences under 50% off and 85% right in sign). RPBE met it. Trends between faces are barely tested. No measured case had a halogen, a precursor or a large ligand, or was on Mo or a silicide.", "In all 26 whole reactions that were checked against tabulated enthalpies (of metal halides, carbonyls and RuO₄), all four methods put the way from the gaseous precursor to the film too far uphill, by a mean 1.6 to 1.9 eV a molecule (47% to 57% of the mean size). Their spread doesn't show this error, and how it's shared among the steps is unknown.", "A random 162 steps were searched again on PET-MAD alone, about three times as hard and from another seed. In rev-vdW-DF2 its top was over 0.1 eV lower (about 14% of a typical barrier) in 24, and that much higher in 11. Only 10 of the lower ones were converged saddles that lead to the products, and those were at most 0.5 eV lower.", "As a test of the program alone, VASP made r²SCAN+rVV10 single points on the same structures for 1099 steps of smaller fragments without spin. Its barriers differed from our DFT code's by a mean 0.004 eV (0.6% of their mean size), and by at most 0.03."], "outcome": "The top is a saddle that was converged on DFT's forces, with a negative curvature along its mode. DFT relaxations from its two sides gave the structures before and after it. Those could stop at 0.05 eV/Å, so either may be a shelf and no true minimum.", "top_above_the_reactants_eV": {"rev-vdW-DF2": 0.02, "r²SCAN+rVV10": 0.03, "optB88-vdW": 0.03, "RPBE": 0.02, "range": "0.01 eV, of values near zero (0.01 eV without RPBE)"}, "reaction_energy_eV": {"rev-vdW-DF2": -1.09, "r²SCAN+rVV10": -1.14, "optB88-vdW": -1.06, "RPBE": -1.09, "range": "0.08 eV, 7% of their mean size (0.08 eV without RPBE)", "signs": "agree"}, "rates": {"about": "By transition-state theory, at kT/h over the highest in free energy of the top and the two sides, with no tunnelling, diffusion or count of equivalent paths. Where two fragments meet, a constant is per site, and is to be multiplied by both coverages. The adsorbate's atoms vibrate harmonically on a rigid slab, with imaginary modes and those under 50 cm⁻¹ raised to that, which understates the entropy of what is loosely bound.", "°C": [200, 300, 400], "forward": "In every method its free energy only falls, so it's at the theory's ceiling of kT/h, about 1e13 per s.", "backward": {"rev-vdW-DF2_zero_point_change_to_the_top_eV": -0.02, "rev-vdW-DF2_prefactor_over_the_top_at_300_°C_per_s": "1.1e+13", "log10_rate_constant_per_s": {"rev-vdW-DF2": [0.9, 3.1, 4.6], "r²SCAN+rVV10": [0.4, 2.7, 4.2], "optB88-vdW": [1.3, 3.4, 4.9], "RPBE": [1.0, 3.1, 4.6], "range": [0.9, 0.7, 0.7], "range_without_RPBE": [0.9, 0.7, 0.7]}}}, "in_rev-vdW-DF2": {"apart": {"AlH3Cl*": "Al to 1 Al and 2 Ru; H to 1 Ru (×2); H to 1 Al and 2 Ru", "AlH2Cl*": "Al to 2 Al and 2 Ru; H to 1 Ru (×2)", "H*": "H to 2 Ru"}, "along_the_path": {"before": {"eV_against_the_top_on_the_structures_mesh": -0.02, "parting_Al1–H4_Å": 2.02, "bonded": "Al to 1 Al and 2 Ru; H to 1 Al and 2 Ru; H to 1 Ru (×2)"}, "top": {"eV_against_the_top_on_the_structures_mesh": 0.0, "parting_Al1–H4_Å": 2.46, "bonded": "Al to 1 Al and 2 Ru; H to 1 Al and 2 Ru; H to 1 Ru (×2)"}, "after": {"eV_against_the_top_on_the_structures_mesh": -0.98, "parting_Al1–H4_Å": 3.33, "bonded": "Al to 2 Al and 2 Ru; H to 1 Ru (×2); H to 1 Al and 2 Ru"}}, "at_the_top": {"bonds_to_the_slab_Å": {"Al1–Ru(s)": [2.48, 2.5], "Al1–Al(s)": [2.67], "H3–Ru(s)": [1.79, 1.92], "H3–Al(s)": [1.81], "H4–Ru(s)": [1.65], "H5–Ru(s)": [1.69]}, "own_bonds_Å": {"Al1–Cl2": 2.09, "Al1–H3": 1.86, "Al1–H5": 1.97}, "bader_charge_e": -0.07, "bader_charges_e": {"Al1": 1.87, "Cl2": -0.8, "H3": -0.58, "H4": -0.19, "H5": -0.37}, "work_function_eV": {"clean": 4.91, "with_it": 5.21}, "d_band_centre_of_the_bonded_atoms_when_clean_eV": -0.83, "largest_move_of_a_slab_atom_Å": 0.22, "wavenumbers_cm-1": "305i 41 62 155 189 196 204 317 452 569 629 1072 1407 1695 1795", "structure_Å": "Al1 0.00 0.00 2.05; Cl2 -0.33 0.14 4.12; H3 1.15 -0.90 0.90; H4 -0.79 -2.29 1.62; H5 1.54 1.20 1.82; Al(s) -1.24 0.90 -0.13; Ru(s) 1.42 0.86 0.17; Ru(s) -0.34 -1.60 0.19; Al(s) 2.42 -1.69 -0.11"}}, "run_times": ["a search for a fragment's poses with the learned potential PET-MAD (69 atoms): 161 s on 16 vCPUs (AMD EPYC).", "a search for a step's saddles with the learned potential PET-MAD (69 atoms): 254 s on 16 vCPUs (AMD EPYC).", "rev-vdW-DF2 search for a saddle and its ends in our DFT code, with the learned potential PET-MAD choosing the steps, 2 runs (69 atoms): 170 to 366 s each on 16 vCPUs (AMD EPYC).", "rev-vdW-DF2 relaxation of a slab in our DFT code (64 atoms): 22 s on 16 vCPUs (AMD EPYC).", "rev-vdW-DF2 single point on a slab in our DFT code, with a search for lower electronic states, 3 runs (64 to 69 atoms): 40 to 566 s each on 16 vCPUs (Intel Xeon).", "r²SCAN+rVV10 single point on a slab in our DFT code, with a search for lower electronic states, 2 runs (64 to 69 atoms): 60 to 89 s each on 16 vCPUs (AMD EPYC).", "optB88-vdW single point on a slab in our DFT code, with a search for lower electronic states, 2 runs (64 to 69 atoms): 31 to 61 s each on 16 vCPUs (AMD EPYC, Intel Xeon).", "RPBE single point on a slab in our DFT code, with a search for lower electronic states, 2 runs (64 to 69 atoms): 22 to 31 s each on 16 vCPUs (AMD EPYC, Intel Xeon).", "searches for saddles and their ends with a learned potential, and not DFT (69 atoms): 21 s on one shared H100.", "rev-vdW-DF2 force constants of an adsorbate by finite differences in our DFT code (69 atoms): 244 s on 16 vCPUs (AMD EPYC)."]}